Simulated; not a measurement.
{"formula": "LiGa(NH2)4", "space_group": "P2_1", "property": "orbital make-up of the electronic states", "method": {"name": "r²SCAN+rVV10, with Löwdin's projections of the states", "program": "our DFT code", "known_error": "In our tests on 61 crystals, our DFT code and VASP agreed within 0.05 eV on a centre and 1 point on a share nine times in ten, but another choice of orbitals often changes a share by 10 to 60% of itself, and typically moves a centre by 0.1 eV, or by 0.3 for an early metal's d and 0.7 for a metal's p."}, "notes": ["Our DFT code projects the states on free atoms' orbitals, made orthogonal by Löwdin's method, and our own script averages over energy, so counts and shares are approximate.", "A shell's centre is the mean energy of the middle 80% of its filled states, over all its element's atoms, and its marks are the means around their 10% and 90% points. Its count includes its share of the bonds, so a formally empty shell has one too.", "What a shell has below the lowest energy that is counted, as in the 2s bands of N, O and F, is left out, so its count can be short.", "Energies are from the valence-band top, and states are counted down to −12 eV, or −17 for Ga 4s. A shell may have gaps between its marks, so its centre is a mean and needn't be a level. Weight in a distant band can pull a mark far out, and the centre too.", "The shares of the highest filled and the lowest empty state are means over any states that are degenerate with them. Those within 0.3 eV can differ, since a flatter band nearby can outweigh that state.", "The remaining notes are on the crystal's structure and ground state.", "The gap in r²SCAN+rVV10 is typically 20 to 30% too narrow, by our tests."], "caution": "Some of these results are doubtful; see the notes after them.", "values": {"filled_shells": {"Ga 4s": {"electrons_per_atom": 0.8, "centre_eV": -7.24, "lower_mark_eV": -16.2, "upper_mark_eV": -4.9}, "Ga 4p": {"electrons_per_atom": 1.0, "centre_eV": -3.06, "lower_mark_eV": -5.5, "upper_mark_eV": -1.1}, "N 2p": {"electrons_per_atom": 4.4, "centre_eV": -3.2, "lower_mark_eV": -6.3, "upper_mark_eV": -0.4}, "H 1s": {"electrons_per_atom": 0.4, "centre_eV": -5.65, "lower_mark_eV": -6.6, "upper_mark_eV": -3.0}}, "shares_within_0.3_eV_of_the_valence_band_top_percent": {"N 2p": 93, "Ga 4p": 1, "H 1s": 1, "the rest": 5}, "shares_within_0.3_eV_of_the_conduction_band_bottom_percent": {"H 1s": 28, "N 2p": 6, "Ga 4s": 5, "Ga 4p": 2, "the rest": 59}, "shares_of_the_highest_filled_state_percent": {"N 2p": 95, "Ga 4p": 1, "the rest": 4}, "shares_of_the_lowest_empty_state_percent": {"H 1s": 28, "Ga 4s": 5, "N 2p": 4, "Ga 4p": 1, "the rest": 63}}, "structure": {"cell": {"a": 5.834, "b": 7.285, "c": 5.741, "beta": 103.85}, "sites": [["Li", "2a", 0.1173, 0, 0.3934], ["Ga", "2a", 0.3777, 0.2773, 0.65], ["N", "2a", 0.2382, 0.4879, 0.7594], ["N", "2a", 0.2409, 0.0613, 0.7626], ["N", "2a", 0.2459, 0.2539, 0.3113], ["N", "2a", 0.2841, 0.7793, 0.2825], ["H", "2a", 0.158, 0.0986, 0.8925], ["H", "2a", 0.113, 0.3463, 0.2558], ["H", "2a", 0.2484, 0.4864, 0.9386], ["H", "2a", 0.2206, 0.6612, 0.3386], ["H", "2a", 0.2147, 0.7814, 0.1019], ["H", "2a", 0.3191, 0.6066, 0.7314], ["H", "2a", 0.3726, -0.0228, 0.8502], ["H", "2a", 0.359, 0.2694, 0.2037]], "relaxed_in": "r²SCAN+rVV10", "starting_structure": "a calculated one from the Materials Project"}, "ground_state": {"method": "r²SCAN+rVV10", "program": "our DFT code", "energy_above_hull_meV_per_atom": 6, "magnetic_order": "none"}, "notes_on_the_results": {"notes": ["The rest of the states lies in shells that aren't named, such as most elements' outer s, or in no orbital, as between the atoms. At the conduction-band bottom it is so large that the named shells are a poor description. Most metals' empty p shells aren't projected on, so their neighbours' counts and shares take in part of that weight.", "The remaining notes are on the crystal's structure and ground state.", "The crystal lies 6 meV per atom above another structure of this formula, one from the Materials Project in space group P2_1/c."]}, "run_times": {"this_property": ["Our DFT code, r²SCAN+rVV10 single point with density of states (28 atoms, 100 k-points, 800-point k-mesh for the density of states): 57 s on 16 vCPUs (AMD EPYC)."]}}